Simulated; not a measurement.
{"formula": "Ba2YInSe5", "space_group": "Cmc2_1", "property": "effective masses", "method": {"name": "r²SCAN+rVV10 without spin–orbit coupling or phonons, as the bare bands' conductivity masses, averaged over each edge's carriers at 300 K", "program": "The DFT code and BoltzTraP2 26.3.1", "known_error": "In our tests against HSE06 with spin–orbit coupling, r²SCAN's mean masses were 8% off for the electrons of 12 semiconductors and 13% off for the holes of nine, which were mostly too light."}, "notes": ["A carrier's mass is the harmonic mean over directions.", "The distance to the next band is the least at one k-point, among the states within 0.1 eV of the edge.", "Spin–orbit coupling on its heavy atoms can change the masses markedly.", "The remaining notes are on the crystal's structure and ground state.", "The gap in r²SCAN+rVV10 is typically 20 to 30% too narrow, by our tests."], "values": {"electron_mass_mₑ": 0.27, "electron_masses_by_direction_mₑ": {"along a": 0.18, "along c": 0.28, "along b": 0.51}, "electron_density_of_states_mass_mₑ": 0.28, "effective_density_of_conduction_states_at_300_K_per_cm3": 3.6e+18, "conduction_bottom_at": "Γ", "distance_to_the_next_conduction_band_eV": 0.52, "hole_mass_mₑ": 1.0, "hole_masses_by_direction_mₑ": {"along b": 0.5, "along c": 2.2, "along a": 2.3}, "hole_density_of_states_mass_mₑ": 1.3, "effective_density_of_valence_states_at_300_K_per_cm3": 3.6e+19, "valence_top_at": "Γ", "distance_to_the_next_valence_band_eV": 0.02}, "structure": {"cell": {"a": 4.27, "b": 18.793, "c": 13.337}, "sites": [["Ba", "4a", 0, 0.1171, 0], ["Ba", "4a", 0, 0.1327, 0.3675], ["Y", "4a", 0, 0.2105, 0.6635], ["In", "4a", 0, 0.4484, 0.2448], ["Se", "4a", 0, 0.0497, 0.6314], ["Se", "4a", 0, 0.291, 0.0235], ["Se", "4a", 0, 0.3129, 0.3121], ["Se", "4a", 0, 0.3568, 0.681], ["Se", "4a", 0, 0.4947, 0.9162]], "relaxed_in": "r²SCAN+rVV10", "starting_structure": "a measured one from the Crystallography Open Database"}, "ground_state": {"method": "r²SCAN+rVV10", "program": "dft", "energy_above_hull_meV_per_atom": 0, "magnetic_order": "none"}, "run_times": {"this_property": ["r²SCAN+rVV10 single point with band energies, 6 runs (18 atoms, 20 k-points): from 21 s (bands at 28 k-points) to 2.2 min (bands at 320 k-points) on 16 vCPUs, summing to 9.6 min.", "BoltzTraP2, band interpolation and Boltzmann transport (18 atoms, 7 bands, 426 irreducible k-points): 17 s on 4 vCPUs (AMD EPYC).", "Together these used 2.6 vCPU-hours."]}}